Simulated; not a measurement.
{"formula": "LiScIn2Cl6", "space_group": "Fm-3m", "property": "Bader charges", "method": {"name": "r²SCAN+rVV10, with Bader's analysis of the density", "program": "our DFT code", "known_error": "In our tests on over 100 crystals, our DFT code's and VASP's mean charges of an element differed by 0.01 e in the median, and by about 0.3 e at most, in perchlorates, where our DFT code's match a calculation with all the electrons."}, "notes": ["A Bader charge is not an oxidation state: in a salt it's usually smaller, and in an alloy it also counts how the atoms share the space.", "Our own script averages the atoms' charges, and gives any maximum of the density on a bond between two like atoms of a non-metal or metalloid to those atoms.", "The remaining notes are on the crystal's structure and ground state.", "The gap of a halide in r²SCAN+rVV10 is typically 25 to 35% too narrow, by our tests."], "structure": {"cell": {"a": 9.924}, "sites": [["Li", "4a", 0, 0, 0], ["Sc", "4b", 0.5, 0.5, 0.5], ["In", "8c", 0.25, 0.25, 0.25], ["Cl", "24e", 0.2515, 0, 0]], "relaxed_in": "r²SCAN+rVV10", "starting_structure": "a calculated one from the Open Quantum Materials Database"}, "values": {"mean_charges_e": {"Li": 0.91, "Sc": 2.01, "In": 0.85, "Cl": -0.77}, "mean_basin_volumes_Å3": {"Li": 3.5, "Sc": 9.4, "In": 29.9, "Cl": 28.6}}, "ground_state": {"method": "r²SCAN+rVV10", "program": "our DFT code", "energy_above_hull_meV_per_atom": 5, "magnetic_order": "none"}, "notes_on_the_results": {"notes": ["The remaining notes are on the crystal's structure and ground state.", "The crystal lies 5 meV per atom above another structure of this formula, one from Alexandria in space group P2_1/c."]}, "run_times": {"this_property": ["Our DFT code, r²SCAN+rVV10 single point with Bader charges (10 atoms, 6×6×6 k-mesh): 19 s on 4 vCPUs (Intel Xeon)."]}}